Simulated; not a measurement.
{"formula": "LiPO3", "space_group": "P2_1/c", "property": "Bader charges", "method": {"name": "r²SCAN, with Bader's analysis of the density", "program": "our DFT code", "known_error": "In our tests on over 100 crystals, our DFT code's and VASP's mean charges of an element differed by 0.01 e in the median, and by about 0.3 e at most, in perchlorates, where our DFT code's match a calculation with all the electrons."}, "notes": ["A Bader charge is not an oxidation state: in a salt it's usually smaller, and in an alloy it also counts how the atoms share the space.", "Our own script averages the atoms' charges, and gives any maximum of the density on a bond between two like atoms of a non-metal or metalloid to those atoms.", "The remaining notes are on the crystal's structure and ground state.", "The gap in r²SCAN is typically 20 to 30% too narrow, by our tests."], "structure": {"cell": {"a": 5.345, "b": 16.985, "c": 8.808, "beta": 117.03}, "sites": [["Li", "4e", 0.0967, 0.1904, 0.2804], ["Li", "4e", 0.0716, 0.5204, 0.3705], ["Li", "4e", 0.1844, 0.1569, 0.9435], ["P", "4e", 0.3823, 0.599, 0.1893], ["P", "4e", 0.3801, 0.6909, 0.9045], ["P", "4e", 0.4969, 0.5634, 0.7201], ["O", "4e", 0.1306, 0.7186, 0.7498], ["O", "4e", 0.1567, 0.6034, 0.2441], ["O", "4e", 0.1885, 0.5586, 0.6045], ["O", "4e", 0.26, 0.6328, 0.0001], ["O", "4e", 0.3078, 0.0669, 0.8577], ["O", "4e", 0.3335, 0.1323, 0.1986], ["O", "4e", 0.4165, 0.2466, 0.4705], ["O", "4e", 0.4168, 0.5087, 0.1478], ["O", "4e", 0.4324, 0.1341, 0.6487]], "relaxed_in": "r²SCAN", "starting_structure": "a measured one from the Crystallography Open Database"}, "values": {"mean_charges_e": {"Li": 0.91, "P": 3.87, "O": -1.6}, "mean_basin_volumes_Å3": {"Li": 3.3, "P": 2.9, "O": 17.4}}, "ground_state": {"method": "r²SCAN", "program": "our DFT code", "energy_above_hull_meV_per_atom": 0, "magnetic_order": "none"}, "run_times": {"this_property": ["Our DFT code, r²SCAN single point with Bader charges (60 atoms, 72 k-points): 49 s on 16 vCPUs (AMD EPYC)."]}}